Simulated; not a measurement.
{"formula": "K2NiMo2O8", "space_group": "Cmce", "property": "Bader charges", "method": {"name": "r²SCAN+U (U = 2.4 eV on Ni and 2.7 eV on Mo), with Bader's analysis of the density", "program": "our DFT code", "known_error": "In our tests on over 100 crystals, our DFT code's and VASP's mean charges of an element differed by 0.01 e in the median, and by about 0.3 e at most, in perchlorates, where our DFT code's match a calculation with all the electrons."}, "notes": ["Sites are numbered by element in the order of the structure's list, and are given only where an element's atoms differ by 0.05 e or more.", "A Bader charge is not an oxidation state: in a salt it's usually smaller, and in an alloy it also counts how the atoms share the space.", "Our own script averages the atoms' charges, and gives any maximum of the density on a bond between two like atoms of a non-metal or metalloid to those atoms.", "The remaining notes are on the crystal's structure and ground state.", "In our tests on oxides of divalent Mn or Ni, the gap in r²SCAN with a U was mostly too narrow, by up to 1.8 eV.", "r²SCAN+U can choose the wrong magnetic order, or give one to a crystal that really has none."], "values": {"mean_charges_e": {"K": 0.89, "Ni": 1.43, "Mo": 2.74, "O": -1.09}, "charges_of_unlike_sites_e": {"O1": -1.14, "O2": -1.05, "O3": -1.09, "O4": -1.08, "O5": -1.05, "O6": -1.11}, "mean_basin_volumes_Å3": {"K": 21.2, "Ni": 8.5, "Mo": 11.1, "O": 17.6}}, "structure": {"cell": {"a": 8.467, "b": 19.031, "c": 10.88}, "sites": [["K", "8e", 0.25, 0.2135, 0.25], ["K", "8f", 0, 0.1306, 0.5688], ["Ni", "8d", 0.1789, 0, 0], ["Mo", "8f", 0, 0.0304, 0.2831], ["Mo", "8f", 0, 0.1571, 0.9686], ["O", "8f", 0, 0.0029, 0.8731], ["O", "8f", 0, 0.1221, 0.2923], ["O", "8f", 0, 0.1843, 0.8137], ["O", "8f", 0, 0.233, 0.0604], ["O", "16g", 0.1627, 0.0028, 0.6358], ["O", "16g", 0.1759, 0.1091, 0.004]], "relaxed_in": "r²SCAN+U (U = 2.4 eV on Ni and 2.7 eV on Mo)", "starting_structure": "a measured one from the Crystallography Open Database"}, "ground_state": {"method": "r²SCAN+U", "program": "our DFT code", "energy_above_hull_meV_per_atom": 4, "magnetic_order": "antiferromagnetic"}, "notes_on_the_results": {"notes": ["The basins leave out 2% of the cell, where the density is under 0.001 electrons per bohr³."]}, "run_times": {"this_property": ["Our DFT code, r²SCAN+U single point with Bader charges (52 atoms, 48 k-points, spin-polarised): 3.6 min on 16 vCPUs (AMD EPYC)."]}}